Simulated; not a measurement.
{"formula": "CeBr3", "space_group": "P6_3/m", "property": "effective masses", "method": {"name": "r²SCAN+U without spin–orbit coupling or phonons, as the bare bands' conductivity masses, averaged over each edge's carriers at 300 K", "program": "The DFT code and BoltzTraP2 26.3.1"}, "notes": ["A carrier's mass is the harmonic mean over directions.", "The distance to the next band is the least at one k-point, among the states within 0.1 eV of the edge.", "A density-of-states mass is that of one band with both spins which would hold as many carriers.", "The moments are held in their order, which a real crystal may have lost at 300 K. Another order, even of nearly the same energy, can halve or double a heavy mass.", "Values are capped at 50 mₑ. A heavier mass is only rough, and the interpolation's noise can make it far too light.", "These masses can depend strongly on the U, and with the same U two codes differed by a quarter in one of our tests. Real carriers in such a crystal may hop as small polarons, which are left out.", "Coordinates of k are in the reciprocal axes of the conventional cell.", "The remaining notes are on the crystal's structure and ground state.", "In our tests on UO₂, CeO₂ and CeF₃, the gap in r²SCAN+U was about 1 to 3 eV too narrow (against the measured gaps in Chen and Kaltsoyannis, J. Phys. Chem. C 126, 11426, 2022; Lukens et al., Chemical Science, 2023; and Itoh et al., Journal of Luminescence, 2009).", "r²SCAN+U can choose the wrong magnetic order, or give one to a crystal that really has none."], "caution": "Some of these results are doubtful; see the notes after them.", "structure": {"cell": {"a": 8.084, "c": 4.43}, "sites": [["Ce", "2c", "1/3", "2/3", 0.25], ["Br", "6h", 0.389, 0.0885, 0.25]], "relaxed_in": "r²SCAN+U (U = 1 eV on Ce)", "starting_structure": "a calculated one from the Materials Project"}, "values": {"electron_mass_mₑ": "over 50", "electron_masses_by_direction_mₑ": {"in the ab plane": "over 50", "along c": 27}, "electron_density_of_states_mass_mₑ": 32, "effective_density_of_conduction_states_at_300_K_per_cm3": 4.6e+21, "conduction_bottom_at": "H", "distance_to_the_next_conduction_band_of_its_spin_eV": 0.0, "distance_to_the_conduction_bottom_of_the_other_spin_eV": 0.89, "hole_mass_mₑ": 29, "hole_masses_by_direction_mₑ": {"in the ab plane": "over 50", "along c": 9.9}, "hole_density_of_states_mass_mₑ": 17, "effective_density_of_valence_states_at_300_K_per_cm3": 1.8e+21, "valence_top_at": "Γ", "distance_to_the_next_valence_band_of_its_spin_eV": 0.0, "distance_to_the_valence_top_of_the_other_spin_eV": 0.59}, "ground_state": {"method": "r²SCAN+U", "program": "dft", "energy_above_hull_meV_per_atom": 0, "magnetic_order": "ferromagnetic", "kind_of_order_is_decided_in_this_method": false}, "notes_on_the_results": {"notes": ["Electrons, whose edge lies at H: 1200 mₑ in the ab plane and 27.0 along c, with a harmonic mean of 77. Their density-of-states mass, that of one band with both spins which would hold as many carriers as all their valleys do, is 32.4 mₑ. Two bands of one spin meet at the edge. The other spin's edge lies about 0.89 eV higher.", "Holes, whose edge lies at Γ: 840 mₑ in the ab plane and 9.94 along c, with a harmonic mean of 29.1. Their density-of-states mass, that of one band with both spins which would hold as many carriers as all their valleys do, is 17.0 mₑ. At the edge's own wavevector, the next band of its spin lies 0.02 eV lower. Among the states within 0.1 eV of the edge, that vertical distance falls to zero. The other spin's edge lies about 0.59 eV lower.", "HSE06 puts the conduction bottom near k = (0, 0, 0.4), so the electrons' masses may differ from these.", "The gap of these bands, 1.93 eV, is well under HSE06's, 4.32, so their edges may be other states than the real ones, or have other shapes.", "The conduction band may be cerium's 4f, which r²SCAN misplaces.", "The remaining notes are on the crystal's structure and ground state.", "The magnetic order is undecided, since the lowest states are too close to rank with confidence.", "The gap depends on the order: in r²SCAN+U and on the same k-points, another state, with opposed spins and no net moment, has a gap that is 0.09 eV wider."], "on_the_method": {"known_error": "We have no test on magnets or on bands as narrow as its electrons' and holes', whose masses depend strongly on the functional and the U, and whose real carriers often hop as small polarons."}}, "run_times": {"this_property": ["r²SCAN+U single point with band energies, 4 runs (8 atoms, 250 k-points, spin-polarised): from 32 s (bands at 30 k-points) to 99 s (bands at 320 k-points) on 16 vCPUs (AMD EPYC), summing to 4.0 min.", "BoltzTraP2, band interpolation and Boltzmann transport (8 atoms, 8 bands, 33 irreducible k-points): 7 s on 4 vCPUs (AMD EPYC).", "Together these used 64 vCPU-minutes."]}}